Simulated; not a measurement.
{"material": "amorphous Hf₀.₉Be₀.₁O₁.₉ on GaN", "family": "amorphous insulators on GaN and silicon carbide", "design": {"channel": "GaN", "host": "Hf", "guest": "Be", "share": 0.1, "nitrogen": 0}, "what": "band alignment of amorphous Hf₀.₉Be₀.₁O₁.₉ on GaN(0001)", "method": "The line-up is the mean of 10 stacks in r²SCAN, and the insulator's edges are the median of 6 vibrating cells in dielectric-dependent PBE0. All were quenched with the learned potential PET-MAD. The channel's edges are HSE06's, with spin–orbit coupling. The code is our DFT code, but for the channel's lattice and spin–orbit shift and the permittivity, which are VASP's. The interfaces are abrupt, with no interlayer. A stack has a gap if r²SCAN gives it over 0.3 eV at its one k-point. The others are averaged in, and the barriers are unsound if they are the majority. The optical permittivity is from r²SCAN in VASP.", "check_against_measurements": {"summary": "Barriers for holes were compared with 18 photoemission values from three groups, mostly of simple oxides on GaN. A change of insulator within one group's values was 0.63 eV off, against 1.03 eV for predicting no change, but among the metal oxides alone it was hardly better than predicting no change. Barriers for electrons failed the same check (1.6 eV off, no better than no change), and oxynitrides, the interface's own dipole and the other properties are unchecked.", "properties": {"barrier for holes": {"bar": "missed, with an error in a change of 0.63 eV, where 0.5 was allowed and predicting no change gives 1.03", "least_change_taken_as_resolved": "0.65 eV"}}, "failed": {"barrier for electrons": "an error in a change of 1.63 eV, against a bar of 0.50 and 1.60 for predicting no change"}}, "known_limit": "Against 12 measured cases on GaN and SiC, ten of this method's conduction edges were within about 0.8 eV, as often high as low. MgO's was about 3 eV too low, and that of an oxide of Al and Ti 1.5 eV too high. So a change in the barrier for electrons between insulators was no better than predicting none.", "caveats": ["By our own rule, a cell is partly crystallised if its cations' strongest Bragg peak is over half a perfect crystal's. Glassy ones have 0.15 to 0.4 of it, and some lie between.", "The hybrid's gaps of these glasses can miss those of real films by about 2 eV either way. Silica's is 9.9 eV against a measured 8.9 (Afanas'ev and Stesmans, 2000), and MgO's barriers on GaN are 2.3 eV for holes and 0.1 for electrons, against a measured 1.2 and 2.8 (Supardan and colleagues, 2019)."], "against_photoemission": "This very pair wasn't compared. In the check's HfO₂ on GaN, the barrier for holes is 0.31 eV above the median of 2 series of measurements (whose values span 1.3 eV). This design may miss by another amount.", "percent_of_stacks_with_a_gap": 100.0, "channel_gap_ev": 3.154, "values": {"electron_barrier_ev": 1.851, "hole_barrier_ev": 1.084, "insulator_gap_ev": 6.089, "density_g_cm3": 8.677, "optical_permittivity": 4.066}, "standard_errors_of_sampling": {"electron_barrier_ev": 0.079, "hole_barrier_ev": 0.056, "insulator_gap_ev": 0.094, "density_g_cm3": 0.09, "optical_permittivity": 0.056}, "partly_crystallised_but_counted_with_the_rest": {"stacks": "0 of 10", "cells_of_the_glass": "0 of 6"}, "definitions": "The barrier for holes is the channel's valence edge less the insulator's, and that for electrons is the insulator's conduction edge less the channel's. By our own rule, the glass's valence edge passes over one filled level for every 20 anions, which in oxides usually puts it 0.2 to 0.7 eV under the highest, and with nitrogen can put it further. Its conduction edge passes over up to as many empty levels that are spread over fewer than ten atoms.", "run_times": ["r²SCAN and HSE06 on the channel's crystal in our DFT code (4 atoms): 11 s on 16 vCPUs (Intel Xeon).", "melt, quench and vibrations of the glass with PET-MAD, 6 runs (104 atoms): 2,281 to 2,843 s each on 4 vCPUs (AMD EPYC).", "r²SCAN relaxation of the glass in our DFT code, 6 runs (104 atoms): 133 to 531 s each on 16 vCPUs (AMD EPYC).", "levels of the glass in our DFT code, once with HSE06 and twice with dielectric-dependent PBE0, 6 runs (104 atoms): 481 to 760 s each on 16 vCPUs (AMD EPYC).", "melt and quench of the insulator on the channel with PET-MAD, 10 runs (284 atoms): 1,080 to 3,690 s each on 16 vCPUs (AMD EPYC).", "r²SCAN relaxation of the stack in our DFT code, 10 runs (374 atoms): 522 to 1,413 s each on 16 vCPUs (AMD EPYC, Intel Xeon)."]}